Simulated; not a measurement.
{"formula": "TiFe2Pt9", "space_group": "P4/mmm", "property": "magnetocrystalline anisotropy and orbital moments", "method": {"name": "r²SCAN with spin–orbit coupling, in the projected form, by second variation, summed by tetrahedra", "program": "dft", "known_error": "On 20 ferromagnetic metals in our tests, given their measured structures and orders, it had the measured easy direction for 16 and the anisotropy constant within a factor of two for 10, but another order can reverse its sign. r²SCAN has no unique form for spins that can tilt. On 60 random magnets with small cells, in the DFT code but with smearing, older PAW data and coarser k-meshes, the spin–orbit part in its multicollinear form, which we trust less, differed from the projected form's by a median of 21%, and had the other sign for 6. In the projected form, second variation came within 10% of self-consistent runs for 56 of the 58 of those that had both."}, "notes": ["With so heavy an element, second variation can be a third off a self-consistent result.", "The anisotropy is for 0 K, and includes the dipolar energy. We haven't tested the orbital moments against measurements.", "An element's sites are numbered as they come in the structure.", "The remaining notes are on the crystal's structure and ground state.", "r²SCAN can give a metal moments that are too large, or that the real one lacks, and can choose the wrong order."], "structure": {"cell": {"a": 3.894, "c": 11.695}, "sites": [["Ti", "1a", 0, 0, 0], ["Fe", "2g", 0, 0, 0.3375], ["Pt", "1c", 0.5, 0.5, 0], ["Pt", "2e", 0, 0.5, 0.5], ["Pt", "2h", 0.5, 0.5, 0.3332], ["Pt", "4i", 0, 0.5, 0.1661]], "relaxed_in": "r²SCAN", "starting_structure": "a calculated one from the Alexandria database"}, "values": {"anisotropy_constant_MJ_per_m3": 0.89, "anisotropy_energy_meV_per_magnetic_atom": 0.5, "easy_axis": "a", "hard_axis": "b", "direction_is_clear_of_the_k_point_error": true, "orbital_moments_μB": {"spins along a": {"Ti": 0.003, "Fe": 0.057, "Pt4": 0.012}, "spins along c": {"Ti": -0.009, "Fe": 0.058, "Pt4": 0.007}}}, "ground_state": {"method": "r²SCAN", "program": "dft", "energy_above_hull_meV_per_atom": 0, "magnetic_order": "antiferromagnetic"}, "notes_on_the_results": {"notes": ["In the calculated order, spins are opposed in all of the Fe–Fe pairs at 3.80 Å and in half at 3.89 Å. The real crystal's pattern can be another.", "Spin–orbit coupling is added to the collinear state by second variation. In r²SCAN the spin moments within atomic spheres are Fe ±3.62; Pt4 ±0.05 and 0.00 μB.", "The easiest direction is a. Spins along c cost 0.50 meV per magnetic atom more, and along b, the hardest, 0.71. The barrier between the first two is K = 0.89 MJ/m³, to within about 0.03 from the k-points and how they are summed. The order has less symmetry than the crystal, and this is for the domain whose spins are reversed by the shortest step along b and kept by that along a.", "In meV per magnetic atom, the energy along c less that along a is made of +0.43 from spin–orbit coupling in second variation with smearing, +0.03 from removing the smearing and +0.03 from the dipolar fields between the atoms (without a sample's shape). Half the change in each element's spin–orbit energy is Ti +0.00, Fe +0.02, Pt +0.40. That splits what two elements cause together equally between them, and would add up to the first part if second order were exact.", "Orbital moments are means over a site's atoms, projected on orthogonalised (Löwdin) atomic orbitals, in second variation, and positive where parallel to the atom's spin.", "The dipolar part is summed over the spin density of the run without spin–orbit coupling. It leaves out each atom's field on itself, taking an atom to be all the points that lie nearest to it.", "In its projected form, r²SCAN sees the spin density only along the direction that is being tested, so a tilt of the spins away from that direction has no exchange field.", "The finest k-mesh has 1,200 points. The directions' energies are summed on it by tetrahedra, which have no smearing but converge more slowly with the k-mesh. The density, the spin and orbital moments and the elements' shares have a Gaussian smearing of 0.1 eV. The PAW data and the cutoff, of 627 eV, are the defaults of the DFT code."]}, "run_times": {"this_property": ["r²SCAN single point (24 atoms, 150 k-points, spin-polarised): 35 s on 16 vCPUs (Intel Xeon).", "NumPy and SciPy, dipolar sum over the spin density: 9 s on 16 vCPUs (Intel Xeon).", "r²SCAN single point with force-theorem magnetic anisotropy, continued from the converged state (24 atoms, 150 k-points, 1,200-point k-mesh for the non-self-consistent bands, spin-polarised): 8.8 min on 16 vCPUs (Intel Xeon).", "Together these used 2.5 vCPU-hours."]}}